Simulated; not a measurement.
{"formula": "PbTe", "space_group": "Fm-3m", "property": "the elastic constants, and the bulk, shear and Young's moduli", "method": {"name": "small strains, starting from the crystal as relaxed in AM05", "program": "VASP 6.6.1", "run_in": "AM05", "as_run": ["VASP strained the relaxed crystal, in AM05."], "in_general": "The cell is strained slightly along each independent direction, its atoms are relaxed, and the elastic constants are read from the stresses, in the ground state's own method and magnetic order. The moduli are Hill's means for a dense polycrystal at 0 K. They say how a perfect crystal gives at first, and nothing of when it yields or breaks. Our DFT code, VASP or ABINIT gives the forces and stresses, and our own scripts fit the constants to them. Outside our DFT code they also relax the atoms, and they correct VASP's stress for its cutoff."}, "notes": ["VASP strained the relaxed crystal, in AM05."], "caution": "Some of these results are doubtful; see the notes after them.", "values": {"bulk_modulus_in_GPa": 42, "shear_modulus_in_GPa": 26, "Young's_modulus_in_GPa": 65}, "structure": {"cell": {"a": 6.467}, "sites": [["Pb", "4a", 0, 0, 0], ["Te", "4b", 0.5, 0.5, 0.5]], "relaxed_in": "AM05", "starting_structure": "a measured one from the Crystallography Open Database"}, "notes_on_the_results": {"notes": ["Elastic constants in GPa (atoms relaxed under strains of about 1%): C₁₁ = 118, C₁₂ = 4.0, C₄₄ = 14.9.", "A polycrystal, by Hill's mean: bulk modulus 41.9 GPa, shear modulus 26.4 GPa, Young's modulus 65.4 GPa, Poisson's ratio 0.24. The crystal is so anisotropic that the mean is only a rough guide, since Reuss's and Voigt's bounds put the shear modulus between 21.1 and 31.7 GPa."]}, "run_times": {"this_calculation": ["The learned potential PET-OMat, finite-difference Hessian to precondition DFT's relaxation, 2 runs (2 atoms): 1 s each on 4 vCPUs (AMD EPYC).", "VASP, AM05 relaxation in a fixed cell for the elastic constants, 2 runs (2 atoms, 9×9×9 k-mesh, 1 step): 23 to 25 s each on 16 vCPUs.", "Together these used 13 vCPU-minutes."]}}